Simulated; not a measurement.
{"formula": "Zr3TeI7", "space_group": "P3m1", "property": "magnetic ground state among collinear orders", "method": {"name": "r²SCAN+rVV10", "program": "dft", "known_error": "On insulators without a U in our tests, it told rightly whether a magnet has a net moment or is an antiferromagnet in 124 of 135, missed measured ordered moments by 0.4 μB on average, and gave an order to 9 of 22 that really have none. Its competing phases and elements may have used any of our builds. Put on one zero, their energies agreed within 0.13 meV per atom in nine of ten, but about one magnetic run in fifty ended in another state."}, "notes": ["The moments are spins alone, and a site's is that within a sphere whose radius is about 0.4 of its atom's shortest bond.", "The values with spin–orbit coupling rest on a further run, with no atom moved and the spins started along c. All the others leave it out.", "Without a U, the gap in r²SCAN+rVV10 of a compound with moments on an open d shell can be several times too narrow."], "caution": "Some of these results are doubtful; see the notes after them.", "values": {"magnetic_order": "ferromagnetic", "kind_of_order_is_decided_in_this_method": true, "net_moment_μB_per_formula_unit": 3.0, "magnetisation_T": 0.089, "site_moments_μB": {"Zr": 0.6}, "with_spin_orbit": {"sizes_of_spin_moments_μB": {"Zr": 0.6}, "net_spin_moment_μB_per_formula_unit": 3.0}, "without_it_on_the_same_k_points": {"sizes_of_spin_moments_μB": {"Zr": 0.6}, "net_spin_moment_μB_per_formula_unit": 3.0}, "list_of_orders": [{"order": "parallel spins", "energy_meV_per_magnetic_atom": 0}, {"order": "spins opposed in 2/3 of the Zr–Zr pairs at 4.57 Å and none at 6.98 Å", "energy_meV_per_magnetic_atom": 2.1}, {"order": "spins opposed in none of the Zr–Zr pairs at 4.57 Å and all at 6.98 Å", "energy_meV_per_magnetic_atom": 2.1}, {"order": "spins opposed in 2/3 of the Zr–Zr pairs at 4.57 Å and all at 6.98 Å", "energy_meV_per_magnetic_atom": 4.3}]}, "structure": {"cell": {"a": 8.063, "c": 6.976}, "sites": [["Zr", "3d", 0.1444, 0.8556, 0], ["Te", "1a", 0, 0, 0.286], ["I", "1b", "1/3", "2/3", 0.767], ["I", "3d", 0.5002, 0.4998, 0.2273], ["I", "3d", 0.831, 0.169, 0.735]], "relaxed_in": "r²SCAN+rVV10", "starting_structure": "a calculated one from the Alexandria database"}, "ground_state": {"method": "r²SCAN+rVV10", "program": "dft", "energy_above_hull_meV_per_atom": 9}, "notes_on_the_results": {"notes": ["By their coarse meshes of k-points, the list's energies can be several meV off.", "This is the lowest state found from 15 collinear starts. The list's distances and energies, per Zr, are from rougher runs with fewer k-points, on the structure relaxed from parallel spins. With the two compared states relaxed and with the full k-points, the best other state lies 1.7 meV per Zr higher. The list leaves out further states, from +54 up."]}}